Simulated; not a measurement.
{"formula": "Tm(OH)2Cl", "space_group": "P2_1/m", "property": "electric field gradients and quadrupole couplings", "method": {"name": "r²SCAN+rVV10", "program": "our DFT code", "known_error": "In our tests on 74 crystals, 83 quadrupole couplings of various elements lay typically 10% from the measured ones, and within 25% four times in five, though small ones can be far off."}, "notes": ["The gradients are for atoms at rest. Vzz is the tensor's principal value of largest size. A coupling is the size of eQVzz/h, for the isotope's tabulated quadrupole moment Q (Stone, IAEA, INDC(NDS)-0833, 2021). A site's number counts its element's sites in the structure's order.", "Our tests had no ²H. Where water or a CH₃, NH₃ or NH₄ group turns, a measured coupling is an average, and can be far smaller.", "Any hyperfine field from the 4f moments of Tm is left out.", "The remaining notes are on the crystal's structure and ground state.", "Tm is calculated as trivalent, with its 4f electrons held in the core, so their moment and levels are left out. Its PAW file is pslibrary's, regenerated with an added f projector that was set by agreement with VASP.", "Tm's empty 4f level may really lie below the conduction band, and narrow the gap.", "The gap in r²SCAN+rVV10 is usually too narrow, unless a real 4f level lies inside it."], "values": {"sites": {"Tm": {"Vzz_1e21_V_per_m2": null}, "O1": {"Vzz_1e21_V_per_m2": 11.3, "asymmetry": 0.0, "isotope": "17O", "quadrupole_coupling_size_MHz": 6.98, "highest_NQR_line_MHz": 2.09}, "O2": {"Vzz_1e21_V_per_m2": 11.6, "asymmetry": 0.01, "isotope": "17O", "quadrupole_coupling_size_MHz": 7.21, "highest_NQR_line_MHz": 2.16}, "H1": {"Vzz_1e21_V_per_m2": 4.1, "asymmetry": 0.01, "isotope": "2H", "quadrupole_coupling_size_MHz": 0.283, "highest_NQR_line_MHz": 0.213}, "H2": {"Vzz_1e21_V_per_m2": 4.12, "asymmetry": 0.0, "isotope": "2H", "quadrupole_coupling_size_MHz": 0.285, "highest_NQR_line_MHz": 0.214}, "Cl": {"Vzz_1e21_V_per_m2": -5.16, "asymmetry": 0.53, "Vzz_axis": "at 73° to the line to its nearest atom, an H", "isotope": "35Cl", "quadrupole_coupling_size_MHz": 10.2, "highest_NQR_line_MHz": 5.33}}}, "structure": {"cell": {"a": 6.102, "b": 3.512, "c": 6.523, "beta": 105.54}, "sites": [["Tm", "2e", 0.2183, 0.25, 0.3917], ["O", "2e", 0.0454, 0.25, 0.6603], ["O", "2e", 0.6048, 0.25, 0.408], ["H", "2e", 0.1375, 0.25, 0.8066], ["H", "2e", 0.6255, 0.25, 0.2658], ["Cl", "2e", 0.7281, 0.25, 0.9256]], "relaxed_in": "r²SCAN+rVV10", "starting_structure": "a measured one from the Crystallography Open Database"}, "ground_state": {"method": "r²SCAN+rVV10", "program": "our DFT code", "energy_above_hull_meV_per_atom": 0, "magnetic_order_without_4f_moments": "none"}, "notes_on_the_results": {"notes": ["In 10²¹ V/m², Vzz comes out as +16.8 (asymmetry 0.07) at Tm. That isn't given as a value, since the 4f electrons are frozen as a round shell, which leaves out their own gradient.", "By Löwdin's projections, Cl's p orbital along the axis of Vzz holds 1.90 electrons, and the two across it 1.81 each on average. These counts move charge from anions to cations, so they compare only between sites with like neighbours, and to about 0.03 electron. In our tests an imbalance of under 0.2 electron followed the gradient poorly."]}, "run_times": {"this_property": ["Our DFT code, r²SCAN+rVV10 single point with electric field gradients (12 atoms, 294 k-points): 5 s on 16 vCPUs (AMD EPYC).", "Our DFT code, r²SCAN+rVV10 single point (12 atoms, 294 k-points): 10 s on 16 vCPUs (AMD EPYC).", "Together these used 4.0 vCPU-minutes."]}}